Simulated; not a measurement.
{"formula": "CuTe2Br", "space_group": "P2_1/c", "property": "electric field gradients and quadrupole couplings", "method": {"name": "r²SCAN+rVV10", "program": "dft", "known_error": "In our tests on 74 crystals, 83 quadrupole couplings of various elements lay typically 10% from the measured ones, and within 25% four times in five, though small ones can be far off."}, "notes": ["The gradients are for atoms at rest. Vzz is the tensor's principal value of largest size. A coupling is the size of eQVzz/h, for the isotope's tabulated quadrupole moment Q (Stone, IAEA, INDC(NDS)-0833, 2021). A site's number counts its element's sites in the structure's order.", "Spin–orbit coupling is left out, which can move the gradients at and beside Te. In our tests it moved some heavy elements' by next to nothing, and Bi's in Bi₂Se₃ by over half.", "The remaining notes are on the crystal's structure and ground state.", "r²SCAN+rVV10 puts Cu's and Ag's filled d levels too high, so such a compound's gap is typically 0.6 to 1.1 eV too narrow, and can close."], "caution": "Some of these results are doubtful; see the notes after them.", "values": {"sites": {"Cu": {"Vzz_1e21_V_per_m2": 2.03, "asymmetry": 0.37, "Vzz_axis": "at 87° to its shortest bond (to Br)", "isotope": "63Cu", "quadrupole_coupling_size_MHz": 10.8, "highest_NQR_line_MHz": 5.51}, "Te1": {"Vzz_1e21_V_per_m2": -70.9, "asymmetry": 0.48}, "Te2": {"Vzz_1e21_V_per_m2": -67.4, "asymmetry": 0.5}, "Br": {"Vzz_1e21_V_per_m2": 11.4, "asymmetry": 1.0, "isotope": "79Br", "quadrupole_coupling_size_MHz": 85.3, "highest_NQR_line_MHz": 49.2}}}, "structure": {"cell": {"a": 8.346, "b": 5.024, "c": 12.31, "beta": 116.66}, "sites": [["Cu", "4e", 0.1814, 0.1487, 0.25], ["Te", "4e", 0.2727, 0.0054, 0.6396], ["Te", "4e", 0.418, 0.7009, 0.857], ["Br", "4e", 0.0907, 0.0988, 0.8841]], "relaxed_in": "r²SCAN+rVV10", "starting_structure": "a calculated one from the Materials Project"}, "ground_state": {"method": "r²SCAN+rVV10", "program": "dft", "energy_above_hull_meV_per_atom": 0, "magnetic_order": "none"}, "notes_on_the_results": {"notes": ["By Löwdin's projections, Cu's d orbitals hold 9.81 electrons, and dxy + dx²−y² − (dxz + dyz)/2 − dz² is +0.04, with z along the axis of Vzz. These counts move charge from anions to cations, so they compare only between sites with like neighbours, and to about 0.03 electron. A positive imbalance makes Vzz more positive, but uneven p orbitals, which aren't counted, often outweigh it.", "Where the asymmetry is near 1, Vzz's sign and axis say little."]}, "run_times": {"this_property": ["r²SCAN+rVV10 single point with electric field gradients (16 atoms, 96 k-points): 19 s on 16 vCPUs (AMD EPYC).", "r²SCAN+rVV10 single point (16 atoms, 96 k-points): 27 s on 16 vCPUs (AMD EPYC).", "Together these used 12 vCPU-minutes."]}}